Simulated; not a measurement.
{"formula": "PbS", "space_group": "Fm-3m", "property": "a first look at the mean thermal expansion and, from orthorhombic up, each axis's", "method": {"name": "quasi-harmonic phonons in a learned potential, starting from the crystal as relaxed in r²SCAN+rVV10", "program": "the learned potential PET-MAD", "settings": {"potential": "PET-MAD"}, "run_in": "PET-MAD", "in_general": "The potential, not DFT, relaxes the crystal, whose phonons are calculated with it pulled and pushed. Grüneisen's relation gives the expansion, at the volume of 0 K. A potential's phonons can change erratically with strain. Which axis expands most is often wrong. The potential gives the forces and stresses. Our own scripts relax the crystal and take its compliance and force constants by finite differences, phonopy interpolates those, and the scripts sum over the modes."}, "structure": {"cell": {"a": 5.941}, "sites": [["Pb", "4a", 0, 0, 0], ["S", "4b", 0.5, 0.5, 0.5]], "relaxed_in": "r²SCAN+rVV10", "starting_structure": "a measured one from the Crystallography Open Database"}, "values": {"mean_linear_thermal_expansion_at_300_K_by_a_learned_potential_in_10⁻⁶/K": null, "mean_linear_thermal_expansion_from_300_to_1000_K_by_a_learned_potential_in_10⁻⁶/K": null, "mean_Grüneisen_parameter_at_300_K_by_a_learned_potential": null, "thermal_pressure_coefficient_at_300_K_by_a_learned_potential_in_MPa/K": null, "Reuss_bulk_modulus_at_300_K_by_a_learned_potential_in_GPa": null, "heat_capacity_at_constant_pressure_at_300_K_by_a_learned_potential_in_J/(K·mol_of_atoms)": null, "thermal_expansion_along_a_at_300_K_by_a_learned_potential_in_10⁻⁶/K": null, "thermal_expansion_along_b_at_300_K_by_a_learned_potential_in_10⁻⁶/K": null, "thermal_expansion_along_c_at_300_K_by_a_learned_potential_in_10⁻⁶/K": null}, "notes_on_the_results": {"notes": ["Thermal expansion, quasi-harmonic to first order, in the learned potential PET-MAD, which learned r²SCAN. The potential itself relaxed the crystal, to 26.77 Å³ per atom, and every value here is for that structure, which DFT didn't relax. The expansion isn't settled, since some modes change so steeply with strain that the approximation fails by 300 K, as it does near a soft mode or in a very anharmonic crystal. Taken at face value it gives a mean linear coefficient of 28.5 × 10⁻⁶/K. The numbers that follow may be far off, and aren't counted as results. The phonons are on a dense mesh, with the crystal pulled and pushed a little. It leaves out electrons, spins, defects, melting and other changes of phase, and any anharmonicity beyond the modes' shift with strain.", "At 300 K the mean linear coefficient is 28.5 × 10⁻⁶/K. The mean coefficient is 24.9 at 100 K, 27.9 at 200 K, 28.8 at 400 K and 28.9 at 500 K. By 700 K its mean length has changed by over 1.7%, beyond which this first-order theory isn't trusted. At face value, and if the crystal stays solid, it gives an average of 28.9 from 300 to 1000 K, which isn't counted as a result. The modes and the stiffness are kept as at 0 K, so a real crystal's coefficient usually rises further when hot.", "At 300 K the coefficient is the mean Grüneisen parameter, 3.19, times the heat capacity, 1.49 J/(K cm³), over three times the bulk modulus, 55.6 GPa by Reuss's bound, all at the volume that zero-point motion gives at 0 K. The first two multiply to the thermal pressure coefficient, by which the pressure rises at fixed volume: 4.76 MPa/K.", "The lower half of the modes, at 53 cm⁻¹ on average and with 88% of their kinetic energy on Pb, have a Grüneisen parameter of 3.92, and add 18.0 × 10⁻⁶/K to the mean coefficient. For the upper half (160 cm⁻¹, 88% on S) those are 2.41 and 10.6.", "Zero-point motion changes the static crystal's volume by +0.55%, and warming to 300 K by a further +2.15%. That takes the bulk modulus from the static crystal's 56.7 GPa to 51.5. The heat capacity at 300 K is 24.2 J/(K·mol of atoms) at constant volume, and 26.2 at constant pressure."]}, "run_times": {"this_calculation": ["The learned potential PET-MAD, relaxation (2 atoms): 12 s on 4 vCPUs (AMD EPYC).", "The learned potential PET-MAD, relaxation, and quasi-harmonic phonons in supercells (2-atom unit cell): 27 s on 4 vCPUs (AMD EPYC).", "Together these used 2.6 vCPU-minutes."]}}